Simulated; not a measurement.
{"material": "amorphous Si₀.₆Hf₀.₄O₁.₄₅N₀.₃₆ on monolayer WS₂", "family": "amorphous insulators on monolayer channels", "design": {"channel": "WS2", "host": "Si", "guest": "Hf", "share": 0.4, "nitrogen": 0.2}, "what": "one cell of amorphous Si₀.₆Hf₀.₄O₁.₄₅N₀.₃₆", "formula": "Hf16N14O59Si24", "method": "Quenched from the melt with the learned potential PET-MAD, which also gave the vibrations, and relaxed with its cell in r²SCAN (our DFT code). The gap with vibrations is from one snapshot, so its difference from the gap at rest is noisy. A gap is at Γ. It passes over one filled level for every 20 anions, and up to as many empty ones that are spread over fewer than ten atoms. The optical permittivity is from r²SCAN in VASP.", "check_against_measurements": {"summary": "This method failed its check, against 20 barriers for holes by photoemission on MoS₂ and WS₂ of one or more layers. A change of insulator was 1.31 eV off (root mean square), where 0.5 was allowed and predicting no change gives 1.28. The values were 1.0 eV off, and the worst, one each of TiO₂ and ZnO, 2.5 eV. Three changes of channel on silica were 0.95 eV off, against 0.57. Six conduction edges by internal photoemission were from 0.4 eV too low to 1.4 eV too high. These figures are from before hydrogen was tethered to the anions in the melt. The channel's gap, which the barrier for electrons subtracts, is unchecked, as are the density, the permittivity and the bonds.", "properties": {}}, "caveats": ["By our own rule, a cell is partly crystallised if its cations' strongest Bragg peak is over half a perfect crystal's. Glassy ones have 0.15 to 0.4 of it, and some lie between.", "The hybrid's gaps of these glasses can miss those of real films by about 2 eV either way. Silica's is 9.9 eV against a measured 8.9 (Afanas'ev and Stesmans, 2000)."], "quench_ps": 13.8, "partly_crystallised": false, "density_g_cm3": 4.564, "optical_permittivity_zz": 2.973, "gap_ev": {"r2scan": 4.15, "hse06": 5.118, "dielectric_dependent_pbe0": 6.632, "dielectric_dependent_pbe0_with_vibrations": 6.343}, "cations": {"Hf": {"anions_around": 5.312, "median_bond_angstrom": 2.072}, "Si": {"anions_around": 4.0, "median_bond_angstrom": 1.636}}, "largest_force_left_ev_angstrom": 0.026, "structure_from_learned_potential": {"lattice_angstrom": [[11.953, 0.0, 0.0], [0.0, 11.953, 0.0], [0.0, 0.0, 11.953]], "sites_fractional": [["O", 0.1011, 0.4725, 0.3689], ["O", 0.8734, 0.0316, 0.3111], ["O", 0.8989, 0.6494, 0.1823], ["Si", 0.4705, 0.7027, 0.2466], ["Hf", 0.1327, 0.875, 0.4211], ["O", 0.1097, 0.6814, 0.6693], ["N", 0.0406, 0.18, 0.8768], ["Si", 0.4615, 0.6986, 0.0094], ["Hf", 0.1364, 0.0672, 0.9884], ["N", 0.034, 0.9659, 0.8929], ["Hf", 0.9871, 0.6688, 0.5511], ["O", 0.3473, 0.7709, 0.9985], ["O", 0.0054, 0.3316, 0.7109], ["Hf", 0.72, 0.2271, 0.5635], ["Hf", 0.4898, 0.1546, 0.677], ["Hf", 0.43, 0.377, 0.4768], ["Si", 0.3002, 0.9741, 0.5716], ["O", 0.5512, 0.7792, 0.6961], ["Si", 0.4437, 0.458, 0.2616], ["O", 0.6651, 0.1401, 0.6916], ["N", 0.3413, 0.4731, 0.3579], ["O", 0.5125, 0.5729, 0.2549], ["Si", 0.9451, 0.3833, 0.6042], ["Si", 0.015, 0.0666, 0.7902], ["O", 0.129, 0.639, 0.204], ["N", 0.3324, 0.0856, 0.6512], ["O", 0.2122, 0.8677, 0.6031], ["Hf", 0.5715, 0.1968, 0.3008], ["O", 0.9297, 0.6346, 0.398], ["O", 0.9568, 0.5159, 0.5969], ["O", 0.7154, 0.665, 0.7735], ["N", 0.7516, 0.2472, 0.351], ["O", 0.1446, 0.2585, 0.3162], ["O", 0.7048, 0.1674, 0.9455], ["O", 0.9099, 0.0462, 0.709], ["Si", 0.24, 0.1264, 0.7535], ["Si", 0.7217, 0.1928, 0.0777], ["N", 0.2753, 0.0825, 0.8851], ["O", 0.4415, 0.5663, 0.9957], ["O", 0.7754, 0.3113, 0.1278], ["N", 0.7214, 0.9007, 0.2035], ["O", 0.0872, 0.1292, 0.1415], ["Hf", 0.2162, 0.7936, 0.1271], ["O", 0.0595, 0.748, 0.0477], ["O", 0.8934, 0.7442, 0.8614], ["O", 0.9988, 0.3209, 0.4923], ["N", 0.5271, 0.7438, 0.1249], ["O", 0.6512, 0.0602, 0.3638], ["Si", 0.0191, 0.6389, 0.1235], ["Si", 0.4026, 0.5628, 0.682], ["O", 0.5124, 0.7809, 0.348], ["O", 0.2415, 0.9419, 0.052], ["Si", 0.8077, 0.7644, 0.7618], ["O", 0.4104, 0.1585, 0.3148], ["O", 0.9381, 0.92, 0.1288], ["O", 0.4182, 0.9011, 0.5711], ["O", 0.5259, 0.3655, 0.326], ["Hf", 0.9379, 0.86, 0.9721], ["Hf", 0.6638, 0.0276, 0.8639], ["O", 0.8165, 0.0981, 0.5077], ["Hf", 0.6714, 0.8294, 0.3506], ["N", 0.3468, 0.6905, 0.645], ["O", 0.4065, 0.4088, 0.1404], ["Si", 0.3318, 0.3537, 0.793], ["N", 0.1731, 0.705, 0.4644], ["O", 0.3306, 0.7018, 0.2385], ["O", 0.2359, 0.5096, 0.035], ["O", 0.1515, 0.8639, 0.2601], ["O", 0.4424, 0.2967, 0.737], ["O", 0.0171, 0.5257, 0.0514], ["O", 0.734, 0.8836, 0.4903], ["Si", 0.8411, 0.6054, 0.3009], ["Si", 0.5849, 0.6862, 0.7883], ["Si", 0.3626, 0.4611, 0.0228], ["Si", 0.1181, 0.4433, 0.0184], ["N", 0.9618, 0.311, 0.2613], ["O", 0.8722, 0.756, 0.6404], ["Hf", 0.2154, 0.5898, 0.3411], ["Si", 0.8203, 0.3375, 0.2561], ["O", 0.124, 0.0702, 0.7045], ["Hf", 0.3839, 0.9536, 0.9241], ["O", 0.7695, 0.9119, 0.959], ["Hf", 0.2706, 0.1653, 0.3918], ["O", 0.4576, 0.4997, 0.5767], ["O", 0.3067, 0.2741, 0.5051], ["O", 0.3136, 0.4791, 0.7407], ["Hf", 0.8522, 0.9331, 0.5921], ["Si", 0.4223, 0.8123, 0.6752], ["O", 0.7315, 0.6793, 0.3242], ["Si", 0.0878, 0.2961, 0.8118], ["O", 0.9861, 0.873, 0.4999], ["N", 0.239, 0.0098, 0.4479], ["O", 0.5071, 0.0457, 0.7999], ["O", 0.1255, 0.3374, 0.1023], ["O", 0.7551, 0.8912, 0.7419], ["O", 0.3702, 0.8629, 0.7882], ["O", 0.5053, 0.5802, 0.7701], ["Si", 0.8359, 0.9827, 0.1866], ["O", 0.8091, 0.4709, 0.2889], ["O", 0.8135, 0.3496, 0.6084], ["O", 0.8086, 0.0988, 0.1211], ["Si", 0.7809, 0.1065, 0.3741], ["Si", 0.0464, 0.3517, 0.3712], ["Hf", 0.6424, 0.8565, 0.0596], ["O", 0.0991, 0.4051, 0.8925], ["O", 0.5532, 0.2469, 0.5237], ["O", 0.561, 0.7318, 0.9161], ["Si", 0.0707, 0.2507, 0.1898], ["O", 0.6023, 0.1849, 0.1437], ["N", 0.548, 0.9695, 0.9881], ["N", 0.2213, 0.2708, 0.7625], ["O", 0.3611, 0.3681, 0.9261], ["Si", 0.2155, 0.7273, 0.6031]]}, "structure_after_r2scan": {"lattice_angstrom": [[11.934, 0.069, 0.125], [0.069, 11.847, -0.009], [0.125, -0.009, 12.021]], "sites_fractional": [["O", 0.1017, 0.4738, 0.3696], ["O", 0.876, 0.0314, 0.3086], ["O", 0.8998, 0.6539, 0.1881], ["Si", 0.4735, 0.7043, 0.241], ["Hf", 0.1341, 0.8757, 0.4234], ["O", 0.1075, 0.6818, 0.6714], ["N", 0.0377, 0.1778, 0.8768], ["Si", 0.4641, 0.6977, 0.0037], ["Hf", 0.1323, 0.0645, 0.9877], ["N", 0.0354, 0.961, 0.8901], ["Hf", 0.9891, 0.6679, 0.5515], ["O", 0.3493, 0.7723, 0.9969], ["O", 0.0046, 0.3295, 0.7116], ["Hf", 0.7198, 0.23, 0.5626], ["Hf", 0.4911, 0.1509, 0.6774], ["Hf", 0.4273, 0.3741, 0.4735], ["Si", 0.3006, 0.9734, 0.5711], ["O", 0.5521, 0.7728, 0.6868], ["Si", 0.4461, 0.4592, 0.2594], ["O", 0.6669, 0.1401, 0.6894], ["N", 0.3421, 0.4731, 0.3559], ["O", 0.5163, 0.5738, 0.2554], ["Si", 0.9451, 0.3822, 0.6062], ["Si", 0.0149, 0.064, 0.79], ["O", 0.1297, 0.6388, 0.2052], ["N", 0.3348, 0.0843, 0.6509], ["O", 0.2119, 0.8678, 0.6029], ["Hf", 0.5722, 0.1945, 0.3054], ["O", 0.9261, 0.6349, 0.4023], ["O", 0.9588, 0.5153, 0.599], ["O", 0.7166, 0.6591, 0.7671], ["N", 0.7519, 0.2473, 0.353], ["O", 0.1425, 0.2581, 0.3142], ["O", 0.7054, 0.1722, 0.949], ["O", 0.9087, 0.043, 0.7126], ["Si", 0.2396, 0.1251, 0.7532], ["Si", 0.7236, 0.1969, 0.0802], ["N", 0.2723, 0.0791, 0.8837], ["O", 0.4414, 0.565, 0.9894], ["O", 0.7736, 0.3167, 0.1316], ["N", 0.7221, 0.9053, 0.2011], ["O", 0.0833, 0.1286, 0.1416], ["Hf", 0.2173, 0.7929, 0.1267], ["O", 0.061, 0.7463, 0.0484], ["O", 0.8876, 0.7408, 0.8635], ["O", 0.9995, 0.3203, 0.4928], ["N", 0.5305, 0.7402, 0.1173], ["O", 0.6551, 0.0557, 0.3664], ["Si", 0.02, 0.6394, 0.1275], ["Si", 0.4011, 0.5598, 0.683], ["O", 0.5112, 0.7892, 0.3381], ["O", 0.2398, 0.943, 0.0537], ["Si", 0.8059, 0.7619, 0.7625], ["O", 0.411, 0.158, 0.3201], ["O", 0.9409, 0.9214, 0.1242], ["O", 0.4187, 0.8978, 0.567], ["O", 0.5272, 0.3646, 0.3224], ["Hf", 0.9394, 0.856, 0.9703], ["Hf", 0.6656, 0.031, 0.8668], ["O", 0.8182, 0.0988, 0.5076], ["Hf", 0.668, 0.8419, 0.3524], ["N", 0.3456, 0.6886, 0.646], ["O", 0.4074, 0.4121, 0.1389], ["Si", 0.3308, 0.3518, 0.7958], ["N", 0.1731, 0.7036, 0.467], ["O", 0.3331, 0.7003, 0.2339], ["O", 0.2346, 0.51, 0.0325], ["O", 0.1558, 0.8627, 0.2635], ["O", 0.4419, 0.2938, 0.7374], ["O", 0.0153, 0.5242, 0.0576], ["O", 0.7328, 0.8846, 0.4941], ["Si", 0.8384, 0.6105, 0.3057], ["Si", 0.5854, 0.6818, 0.7809], ["Si", 0.3626, 0.4607, 0.0213], ["Si", 0.1173, 0.4427, 0.019], ["N", 0.9604, 0.3155, 0.2624], ["O", 0.875, 0.7575, 0.6432], ["Hf", 0.2166, 0.5906, 0.3401], ["Si", 0.8179, 0.3416, 0.2587], ["O", 0.1244, 0.0704, 0.7034], ["Hf", 0.3853, 0.953, 0.9221], ["O", 0.7718, 0.9165, 0.9593], ["Hf", 0.2676, 0.1666, 0.3924], ["O", 0.4516, 0.4944, 0.5755], ["O", 0.3011, 0.276, 0.5043], ["O", 0.3121, 0.4794, 0.747], ["Hf", 0.8498, 0.933, 0.5938], ["Si", 0.4231, 0.8097, 0.6716], ["O", 0.7299, 0.6894, 0.3274], ["Si", 0.0849, 0.2956, 0.8133], ["O", 0.9852, 0.8745, 0.4999], ["N", 0.2399, 0.0108, 0.4498], ["O", 0.5079, 0.0481, 0.8039], ["O", 0.1279, 0.336, 0.1023], ["O", 0.7496, 0.889, 0.745], ["O", 0.3743, 0.8637, 0.7854], ["O", 0.5074, 0.5744, 0.7645], ["Si", 0.8381, 0.9858, 0.1839], ["O", 0.8047, 0.4755, 0.2937], ["O", 0.8127, 0.3508, 0.6096], ["O", 0.8144, 0.1043, 0.1204], ["Si", 0.7838, 0.1062, 0.3753], ["Si", 0.0447, 0.3537, 0.371], ["Hf", 0.6454, 0.8581, 0.0595], ["O", 0.0943, 0.4049, 0.8948], ["O", 0.5527, 0.2447, 0.5198], ["O", 0.5597, 0.7314, 0.9067], ["Si", 0.0691, 0.2513, 0.19], ["O", 0.6052, 0.1836, 0.1495], ["N", 0.5495, 0.9709, 0.9883], ["N", 0.2203, 0.2707, 0.7652], ["O", 0.3612, 0.3636, 0.9279], ["Si", 0.2143, 0.7262, 0.605]]}, "run_times": ["r²SCAN and HSE06 on the channel in our DFT code, 2 runs (3 to 12 atoms): 22 to 28 s each on 16 vCPUs (AMD EPYC, Intel Xeon).", "melt, quench and vibrations of the glass with PET-MAD, 6 runs (113 atoms): 1,573 to 2,464 s each on 4 vCPUs (AMD EPYC, Intel Xeon).", "r²SCAN relaxation of the glass in our DFT code, 6 runs (113 atoms): 252 to 396 s each on 16 vCPUs (AMD EPYC).", "levels of the glass in our DFT code, once with HSE06 and twice with dielectric-dependent PBE0, 6 runs (113 atoms): 564 to 727 s each on 16 vCPUs (AMD EPYC, Intel Xeon).", "melt and quench of the film with PET-MAD, 16 runs (133 atoms): 2,089 to 2,672 s each on 4 vCPUs (AMD EPYC).", "relaxation of the sheet on the film with PET-MAD and D3, 16 runs (169 atoms): 329 to 897 s each on 4 vCPUs (AMD EPYC).", "r²SCAN+rVV10 relaxation of the stack in our DFT code, 16 runs (169 atoms): 70 to 171 s each on 16 vCPUs (AMD EPYC, Intel Xeon)."]}